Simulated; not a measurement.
{"formula": "BaCl2·2H2O", "space_group": "P2_1/c", "property": "relaxed structure and formation energy", "method": {"name": "r²SCAN", "program": "dft", "known_error": "On oxides and halides in our tests, it missed measured formation enthalpies by 0.07 eV per atom and volumes by 1% on average. Its competing phases and elements may have used any of our builds. Put on one zero, their energies agreed within 0.13 meV per atom in nine of ten, but about one magnetic run in fifty ended in another state."}, "notes": ["A learned potential took the relaxation's first steps, and DFT finished it. No distortion of lower symmetry was looked for, except any that an order of spins or orbitals brings, so the crystal may be unstable against one.", "The hull is built from a list of measured and predicted phases of these elements, in the same method. Most of those were relaxed by a learned potential and then loosely by DFT, which in a few left the potential's cell as it was.", "The formation energy leaves out zero-point energy, which matters with so much hydrogen.", "A label such as O1 counts that element's sites, in the structure's order.", "The formation energy is relative to bcc Ba, O₂ molecules, H₂ molecules and Cl₂ molecules.", "Our list of phases has no other structure of this formula, so none was compared.", "The gap in r²SCAN is typically 20 to 30% too narrow, by our tests."], "values": {"formation_energy_eV_per_atom": -1.691, "energy_above_hull_meV_per_atom": 0, "cohesive_energy_eV_per_atom": 3.87, "band_gap_eV": 6.1, "gap_is_direct": true, "least_direct_gap_eV": 6.1, "density_g_per_cm3": 3.11, "volume_Å3_per_atom": 14.48, "magnetic_order": "none", "dimensions_of_bonding": 3, "is_polar": false, "nearest_neighbours_Å": {"O–H": 0.97, "H–Cl": 2.14, "Ba–O": 2.84}, "neighbours": {"Ba": "4 O (2 at 2.84, 1 at 2.87 and 1 at 2.88 Å) and 5 Cl at 3.14 to 3.32 Å", "O1 and O2": "2 H at 0.97 to 0.98 Å (103 to 105° apart) and 2 Ba at 2.84 to 2.88 Å (Ba–O–Ba 117 to 123°)", "H1": "1 O at 0.97 Å, facing 1 Cl at 2.47 Å (O–H···Cl 136°)", "H2, H3 and H4": "1 O at 0.98 Å, facing 1 Cl at 2.14 to 2.20 Å (O–H···Cl 168 to 170°)", "Cl1": "1 H at 2.17 Å (bonded to another atom) and 3 Ba (1 at 3.14, 1 at 3.25 and 1 at 3.32 Å)", "Cl2": "2 H at 2.14 and 2.20 Å (bonded to other atoms) and 2 Ba at 3.18 and 3.24 Å (Ba–Cl–Ba 102°)"}, "lowest_mixture_of_other_formulas": [{"formula": "BaCl2·H2O", "space_group": "Pnma", "share_of_atoms": 0.667, "formation_energy_eV_per_atom": -2.005, "structure_is_from": "the Materials Project"}, {"formula": "H2O", "space_group": "Cmc2_1", "share_of_atoms": 0.333, "formation_energy_eV_per_atom": -1.045, "structure_is_from": "the Materials Project"}], "energy_above_that_mixture_meV_per_atom": -6}, "measured": ["Measured at an unlisted temperature: a = 6.721 Å, b = 10.908 Å, c = 9.705 Å and β = 132.72° (Padmanabhan et al., Acta Crystallographica B, 1978; COD 1008028). The relaxed volume is 0.2% smaller. In the measured cell, the relaxed fractional coordinates put every atom within 0.07 Å of its measured place.", "The measured enthalpy of formation is −1.681 eV per atom, taken here to be of the form with space group P2_1/c (quoted from Dean, Lange's Handbook of Chemistry, 1979).", "A measured enthalpy of formation is usually for about 298 K, and from the elements in their standard states. It includes zero-point motion and the heat that the compound and its elements take up from 0 K, which a calculated formation energy leaves out.", "Measured: density 3.1 g/cm³ (monoclinic, 298 K).", "Measured: density 3.1 g/cm³ (297 K).", "Measured: density 3.05 g/cm³ (monoclinic).", "Measured: formation enthalpy -1460 kJ/mol for BaH4(ClO)2 (table of standard values taken from Lange's Handbook).", "Measured: formation enthalpy -1461.7 kJ/mol for BaCl2(H2O)2 (298.15 K).", "Measured: formation enthalpy -1456.9 kJ/mol for BaCl2(H2O)2 (298 K).", "Measured: volume 14.52 Å³/atom (diffraction)."], "structure": {"cell": {"a": 6.718, "b": 10.926, "c": 9.68, "beta": 132.79}, "sites": [["Ba", "4e", 0.104, 0.2144, 0.1472], ["O", "4e", 0.3059, 0.1486, 0.5103], ["O", "4e", 0.4409, 0.6411, 0.5616], ["H", "4e", 0.2394, 0.0656, 0.4923], ["H", "4e", 0.4366, 0.6252, 0.4599], ["H", "4e", 0.4823, 0.562, 0.6237], ["H", "4e", 0.5034, 0.1378, 0.6024], ["Cl", "4e", 0.0743, 0.5812, 0.7099], ["Cl", "4e", 0.3392, 0.6036, 0.2001]], "relaxed_in": "r²SCAN", "before_relaxation": {"source": "a measured one from the Crystallography Open Database", "space_group": "P2_1/c", "cell": {"a": 6.721, "b": 10.908, "c": 9.705, "beta": 132.72}, "sites": [["Ba", "4e", 0.1051, 0.2169, 0.1461], ["O", "4e", 0.3053, 0.1474, 0.506], ["O", "4e", 0.4368, 0.6404, 0.5591], ["H", "4e", 0.242, 0.0656, 0.4891], ["H", "4e", 0.435, 0.6252, 0.4595], ["H", "4e", 0.4697, 0.5621, 0.6163], ["H", "4e", 0.4985, 0.1374, 0.5969], ["Cl", "4e", 0.0679, 0.5811, 0.7054], ["Cl", "4e", 0.3399, 0.6049, 0.198]]}}, "notes_on_the_results": {"notes": ["Through its 4 O and 5 Cl, Ba shares edges with 5 Ba, and corners with 2 Ba.", "The relaxed crystal is itself among the listed phases, one from the Materials Project, and the Materials Project or the COD lists a sample in its space group.", "No moments survive from a start with parallel spins.", "The band gap is direct, at Γ."]}, "run_times": {"relaxation_and_ground_state": ["The learned potential PET-MAD, first guess at the structure, which DFT may not use (36 atoms): 16 s on 4 vCPUs (AMD EPYC).", "r²SCAN single point, 2 runs (36 atoms): 11 s (16 k-points, spin-polarised) and 12 s (72 k-points) on 16 vCPUs (AMD EPYC).", "r²SCAN relaxation (36 atoms, 16 k-points, 5 steps): 13 s on 16 vCPUs (AMD EPYC).", "r²SCAN single point with band energies, 2 runs (36 atoms, 24 k-points): 8 s (bands at 5 k-points) and 13 s (bands at 57 k-points) on 16 vCPUs (AMD EPYC).", "Together these used 16 vCPU-minutes."]}}